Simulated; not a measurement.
{"formula": "V3Co20B6", "space_group": "Fm-3m", "property": "magnetic moments under pressure", "method": {"name": "r²SCAN, from cells of slightly less and more volume with the shape and atoms relaxed, at 0 K", "program": "dft", "known_error": "In our tests of r²SCAN on three strongly magnetic metals, the net moment's fall with pressure was within 12% of the measured one in two of them, but three times too small in YFe₂, and in 29 crystals whose d ln m/d ln V was 1 or more, another meta-GGA found no magnetic order in half, and typically differed by a factor of two in the rest."}, "notes": ["The remaining notes are on the crystal's structure and ground state.", "r²SCAN puts the magnetic metals Cr, Fe and Co too low in energy beside many of their compounds, so one that has been made can seem unstable, most of all where that element is among its competing phases.", "r²SCAN can give a metal moments that are too large, or that the real one lacks, and can choose the wrong order."], "structure": {"cell": {"a": 10.376}, "sites": [["V", "4a", 0, 0, 0], ["V", "8c", 0.25, 0.25, 0.25], ["Co", "32f", 0.3804, 0.3804, 0.3804], ["Co", "48h", 0, 0.1717, 0.1717], ["B", "24e", 0.2723, 0, 0]], "relaxed_in": "r²SCAN", "starting_structure": "a calculated one from the Materials Project"}, "values": {"log_moment_slope_with_log_volume": 2.08, "hydrostatic_bulk_modulus_GPa": 238}, "ground_state": {"method": "r²SCAN", "program": "dft", "energy_above_hull_meV_per_atom": 66, "magnetic_order": "ferrimagnetic"}, "notes_on_the_results": {"notes": ["With 2% less and more volume (steps of 0.02 in ln V), and the shape and atoms relaxed, in the same magnetic order, the pressure changes by +4.96 and −4.56 GPa, which is a bulk modulus of 238 GPa.", "The integral of the spin density's size, which is 1.09 μB per atom, changes by −4.30% when squeezed and by +4.04% when stretched, so d ln m/d ln V is 2.08. The net moment changes by −0.738 and +0.585 μB per formula unit."]}, "run_times": {"this_property": ["r²SCAN relaxation in a fixed cell, 3 runs (29 atoms, 7×7×7 k-mesh, spin-polarised): from 45 s (3 steps) to 59 s (4 steps) on 16 vCPUs (AMD EPYC), summing to 2.6 min."]}}